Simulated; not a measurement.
{"formula": "MgMnRu4Ga2", "space_group": "P4/mmm", "property": "magnetic moments under pressure", "method": {"name": "r²SCAN, from cells of slightly less and more volume with the shape and atoms relaxed, at 0 K", "program": "dft", "known_error": "In our tests of r²SCAN on three strongly magnetic metals, the net moment's fall with pressure was within 12% of the measured one in two of them, but three times too small in YFe₂, and in 29 crystals whose d ln m/d ln V was 1 or more, another meta-GGA found no magnetic order in half, and typically differed by a factor of two in the rest."}, "notes": ["The remaining notes are on the crystal's structure and ground state.", "r²SCAN can give a metal moments that are too large, or that the real one lacks, and can choose the wrong order."], "caution": "The crystal's structure or ground state is in some doubt; see the notes after the results.", "structure": {"cell": {"a": 4.245, "c": 6.053}, "sites": [["Mg", "1a", 0, 0, 0], ["Mn", "1d", 0.5, 0.5, 0.5], ["Ru", "4i", 0, 0.5, 0.2593], ["Ga", "1b", 0, 0, 0.5], ["Ga", "1c", 0.5, 0.5, 0]], "relaxed_in": "r²SCAN", "starting_structure": "a calculated one from the Open Quantum Materials Database"}, "values": {"log_moment_slope_with_log_volume": 1.91, "hydrostatic_bulk_modulus_GPa": 195}, "ground_state": {"method": "r²SCAN", "program": "dft", "energy_above_hull_meV_per_atom": 59, "magnetic_order": "antiferromagnetic"}, "notes_on_the_results": {"notes": ["With 2% less and more volume (steps of 0.02 in ln V), and the shape and atoms relaxed, in the same magnetic order, the pressure changes by +4.09 and −3.71 GPa, which is a bulk modulus of 195 GPa. Each 1% of volume changes a by 0.32% and c by 0.36%.", "The integral of the spin density's size, which is 0.55 μB per atom, changes by −3.79% when squeezed and by +3.86% when stretched, so d ln m/d ln V is 1.91.", "The remaining notes are on the crystal's structure and ground state.", "A non-collinear magnetic order, of which none was calculated, is likely to be lower."]}, "run_times": {"this_property": ["r²SCAN relaxation in a fixed cell, 6 runs (16 atoms, 384 k-points, spin-polarised): from 30 s (2 steps) to 3.0 min (3 steps) on 16 vCPUs, summing to 9.5 min."]}}